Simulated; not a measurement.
{"formula": "FrZnCrF6", "space_group": "Imma", "property": "magnetic ordering temperature, exchange couplings and magnons", "method": {"name": "r²SCAN+U (U = 1 eV on Cr) fit to collinear orders' energies, with a classical Monte Carlo", "program": "The DFT code and UppASD 6.0.2", "known_error": "On oxides and fluorides with a U it was mostly too low, and came within a quarter of the measured ordering temperature for 7 of 9 in our first test but only 1 of 11 in a second, where it gave 0.1 to 2 times the measured one, and it was far too high for a ferromagnetic iodide."}, "notes": ["These values belong to the calculated collinear order, which may well not be the real one, and another order would have others.", "The couplings are from the energies of collinear orders, with the relaxed crystal held. 14 runs were made, in cells of up to 36 atoms. The k-meshes have 18 to 48 points.", "The model leaves out anisotropy, which can hold a collinear order against a small gain.", "The Curie–Weiss temperature is much rougher than an ordering temperature, and can have the wrong sign where couplings compete.", "A coupling's neighbours are the number of such pairs that an atom of its first site has, on average.", "With the same couplings, quantum spins S would have mean-field and Curie–Weiss temperatures (S + 1)/S times as large as these classical ones.", "With a U the couplings and magnons may still be too strong. Classical spins order too low, which can hide that in the temperature.", "The values leave out spin–orbit coupling.", "The remaining notes are on the crystal's structure and ground state.", "Nearly all the compounds of Fr from which the hull is built are copies of like elements' compounds, so a missing competing phase is likelier than usual.", "In our tests on five chlorides and bromides, the gap in r²SCAN with a U was up to 1.5 eV too narrow. We have tested no fluoride, whose gap may be several eV too narrow.", "r²SCAN+U can choose the wrong magnetic order, or give one to a crystal that really has none."], "caution": "Some of these results are doubtful; see the notes after them.", "values": {"neel_temperature_K": null, "mean_field_temperature_K": null, "curie_weiss_temperature_K": -2.3, "model_keeps_the_order": false, "magnon_bandwidth_meV": null, "mean_spins_with_what_they_induce_μB": {"Cr": 3.0}, "chief_couplings": [{"pair": "Cr–Cr", "distance_Å": 3.67, "neighbours": 2, "spins": "opposed", "J_meV": -0.41}, {"pair": "Cr–Cr", "distance_Å": 6.38, "neighbours": 4, "spins": "opposed", "J_meV": 0.03}, {"pair": "Cr–Cr", "distance_Å": 7.33, "neighbours": 2, "spins": "parallel", "J_meV": 0.06}, {"pair": "Cr–Cr", "distance_Å": 7.36, "neighbours": 4, "spins": "parallel", "J_meV": -0.01}]}, "structure": {"cell": {"a": 7.33, "b": 7.333, "c": 10.456}, "sites": [["Fr", "4e", 0, 0.25, 0.6213], ["Zn", "4c", 0.25, 0.25, 0.25], ["Cr", "4a", 0, 0, 0], ["F", "4e", 0, 0.25, 0.3207], ["F", "4e", 0, 0.25, 0.9407], ["F", "16j", 0.1857, 0.0488, 0.122]], "relaxed_in": "r²SCAN+U (U = 1 eV on Cr)", "starting_structure": "a guess, made by putting other elements into another crystal's structure, with its cell estimated from like compounds, by learned potentials and a fit to DFT's volumes"}, "ground_state": {"method": "r²SCAN+U", "program": "dft", "energy_above_hull_meV_per_atom": 0, "magnetic_order": "antiferromagnetic"}, "notes_on_the_results": {"notes": ["They are fitted to E = −Σ J e·e over pairs of unit vectors, so a positive J favours parallel spins. There are 6 couplings, out to 7.4 Å, which take in those of longer bonds. Of the couplings, 2 are too small to tell from none, and taken as none. The fit misses the energies by 0.00 meV per spin, where those energies span 0.92 meV per spin. One of the orders lies 0.13 meV per spin below the calculated order.", "All of one atom's couplings add up to: Cr +0.82 meV. In such a sum each counts as positive where it favours this order. In the model, parallel spins lie 0.71 meV per spin above this order, with the structure held.", "Cooled in UppASD, the model ends in another collinear order, 0.13 meV per spin below this order. That gain is 24.0% of the cooled state's energy. In that state the Cr–Cr pairs at 6.38 Å that are opposed in this order have a mean cosine of +1.00, and the Cr–Cr pairs at 7.36 Å that are parallel in this order have a mean cosine of −1.00.", "In a classical Monte Carlo (UppASD) the cooled state orders at 2.0 K, against 4.2 K in mean field. Since that state isn't the collinear order that was calculated, neither of its temperatures is given as a value."]}, "run_times": {"this_property": ["r²SCAN+U single point, 2 runs (18 atoms, 48 k-points, spin-polarised): 79 to 99 s each on 4 vCPUs (Intel Xeon).", "r²SCAN+U single point, 12 runs (36 atoms, spin-polarised): from 20 s to 76 s (both of those: 24 k-points) on 16 vCPUs, summing to 9.1 min.", "UppASD, classical Heisenberg Monte Carlo temperature scan with the model's ground state (2 spins and 12 couplings per cell, supercells of some thousands of spins): 21 s on 16 vCPUs (Intel Xeon).", "Together these used 2.7 vCPU-hours."]}}